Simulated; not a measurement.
{"material": "amorphous Sc₀.₉Nd₀.₁O₁.₂₉N₀.₁₄ on GaN", "family": "amorphous insulators on GaN and silicon carbide", "design": {"channel": "GaN", "host": "Sc", "guest": "Nd", "share": 0.1, "nitrogen": 0.1}, "what": "one periodic stack of partly crystallised Sc₀.₉Nd₀.₁O₁.₂₉N₀.₁₄ and GaN(0001), with two interfaces", "formula": "Ga120Nd5Sc43H18N128O69", "method": "Quenched from the melt with the learned potential PET-MAD, and partly relaxed in r²SCAN (our DFT code) with the channel's inner planes held. The barriers use this stack's line-up, HSE06 edges for the channel, and dielectric-dependent PBE0 edges for the vibrating glass. The channel is two mirrored halves, whose backs are capped with hydrogen and face each other across a gap.", "check_against_measurements": {"summary": "Barriers for holes were compared with 18 photoemission values from three groups, mostly of simple oxides on GaN. A change of insulator within one group's values was 0.63 eV off, against 1.03 eV for predicting no change, but among the metal oxides alone it was hardly better than predicting no change. Barriers for electrons failed the same check (1.6 eV off, no better than no change), and oxynitrides, the interface's own dipole and the other properties are unchecked.", "properties": {"barrier for holes": {"bar": "missed, with an error in a change of 0.63 eV, where 0.5 was allowed and predicting no change gives 1.03", "least_change_taken_as_resolved": "0.65 eV"}}, "failed": {"barrier for electrons": "an error in a change of 1.63 eV, against a bar of 0.50 and 1.60 for predicting no change"}}, "known_limit": "Against 12 measured cases on GaN and SiC, ten of this method's conduction edges were within about 0.8 eV, as often high as low. MgO's was about 3 eV too low, and that of an oxide of Al and Ti 1.5 eV too high. So a change in the barrier for electrons between insulators was no better than predicting none. Where our DFT code holds a lanthanide's 4f shell in the core, it uses pslibrary's PAW files with an added f projector. That projector was set by agreement with VASP, so a repeat in VASP isn't wholly independent.", "caveats": ["The learned potential treated Nd as La. DFT has Nd with its 4f shell in the core, so the edges leave out any 4f levels.", "By our own rule, a cell is partly crystallised if its cations' strongest Bragg peak is over half a perfect crystal's. Glassy ones have 0.15 to 0.4 of it, and some lie between.", "The hybrid's gaps of these glasses can miss those of real films by about 2 eV either way. Silica's is 9.9 eV against a measured 8.9 (Afanas'ev and Stesmans, 2000), and MgO's barriers on GaN are 2.3 eV for holes and 0.1 for electrons, against a measured 1.2 and 2.8 (Supardan and colleagues, 2019)."], "quench_ps": 13.8, "partly_crystallised": true, "strongest_bragg_peak_of_the_cations": 0.544, "barriers_ev": {"electrons": 2.239, "holes": -0.641}, "r2scan_gap_at_one_k_point_ev": 0.995, "largest_force_left_ev_angstrom": 0.037, "structure_from_learned_potential": {"lattice_angstrom": [[9.567, 5.524, 0.0], [-9.567, 5.524, 0.0], [0.0, 0.0, 46.88]], "sites_fractional": [["Ga", 0.9997, 0.5048, 0.5994], ["Ga", 0.1696, 0.8337, 0.5992], ["Ga", 0.0031, 0.9996, 0.5972], ["Ga", 0.1698, 0.3342, 0.5899], ["Ga", 0.3341, 0.6673, 0.5995], ["Ga", 0.3344, 0.1674, 0.6022], ["Ga", 0.4991, 0.4977, 0.6001], ["Ga", 0.6628, 0.8318, 0.5973], ["Ga", 0.4997, 0.9997, 0.5994], ["Ga", 0.6685, 0.3348, 0.5998], ["Ga", 0.8359, 0.6663, 0.5982], ["Ga", 0.833, 0.1641, 0.5906], ["N", 0.1681, 0.6649, 0.5847], ["N", 0.3356, 0.0027, 0.5851], ["N", 0.1684, 0.1668, 0.5842], ["N", 0.3354, 0.5025, 0.5844], ["N", 0.4977, 0.8331, 0.5846], ["N", 0.5013, 0.3326, 0.5856], ["N", 0.6653, 0.6648, 0.5853], ["N", 0.8336, 0.9981, 0.5837], ["N", 0.6675, 0.1674, 0.585], ["N", 0.8328, 0.4985, 0.5846], ["N", 0.0032, 0.8335, 0.5844], ["N", 0.0004, 0.3348, 0.5854], ["Ga", 0.1674, 0.6672, 0.5434], ["Ga", 0.3332, 0.0003, 0.5438], ["Ga", 0.1679, 0.1644, 0.5422], ["Ga", 0.3368, 0.5034, 0.5422], ["Ga", 0.4992, 0.8336, 0.5431], ["Ga", 0.4996, 0.3327, 0.544], ["Ga", 0.6665, 0.6656, 0.5434], ["Ga", 0.8332, 0.9976, 0.5417], ["Ga", 0.6638, 0.1667, 0.5425], ["Ga", 0.8326, 0.4997, 0.5432], ["Ga", 0.0008, 0.8324, 0.543], ["Ga", 0.0001, 0.3356, 0.5415], ["N", 0.0, 0.5, 0.5294], ["N", 0.1667, 0.8333, 0.5294], ["N", 0.0, 0.0, 0.5294], ["N", 0.1667, 0.3333, 0.5294], ["N", 0.3333, 0.6667, 0.5294], ["N", 0.3333, 0.1667, 0.5294], ["N", 0.5, 0.5, 0.5294], ["N", 0.6667, 0.8333, 0.5294], ["N", 0.5, 0.0, 0.5294], ["N", 0.6667, 0.3333, 0.5294], ["N", 0.8333, 0.6667, 0.5294], ["N", 0.8333, 0.1667, 0.5294], ["Ga", 0.0, 0.5, 0.4877], ["Ga", 0.1667, 0.8333, 0.4877], ["Ga", 0.0, 0.0, 0.4877], ["Ga", 0.1667, 0.3333, 0.4877], ["Ga", 0.3333, 0.6667, 0.4877], ["Ga", 0.3333, 0.1667, 0.4877], ["Ga", 0.5, 0.5, 0.4877], ["Ga", 0.6667, 0.8333, 0.4877], ["Ga", 0.5, 0.0, 0.4877], ["Ga", 0.6667, 0.3333, 0.4877], ["Ga", 0.8333, 0.6667, 0.4877], ["Ga", 0.8333, 0.1667, 0.4877], ["N", 0.1667, 0.6667, 0.474], ["N", 0.3333, 1.0, 0.474], ["N", 0.1667, 0.1667, 0.474], ["N", 0.3333, 0.5, 0.474], ["N", 0.5, 0.8333, 0.474], ["N", 0.5, 0.3333, 0.474], ["N", 0.6667, 0.6667, 0.474], ["N", 0.8333, 1.0, 0.474], ["N", 0.6667, 0.1667, 0.474], ["N", 0.8333, 0.5, 0.474], ["N", 0.0, 0.8333, 0.474], ["N", 1.0, 0.3333, 0.474], ["Ga", 0.1667, 0.6667, 0.4323], ["Ga", 0.3333, 1.0, 0.4323], ["Ga", 0.1667, 0.1667, 0.4323], ["Ga", 0.3333, 0.5, 0.4323], ["Ga", 0.5, 0.8333, 0.4323], ["Ga", 0.5, 0.3333, 0.4323], ["Ga", 0.6667, 0.6667, 0.4323], ["Ga", 0.8333, 1.0, 0.4323], ["Ga", 0.6667, 0.1667, 0.4323], ["Ga", 0.8333, 0.5, 0.4323], ["Ga", 0.0, 0.8333, 0.4323], ["Ga", 1.0, 0.3333, 0.4323], ["N", 0.0, 0.5, 0.4186], ["N", 0.1667, 0.8333, 0.4186], ["N", 0.0, 0.0, 0.4186], ["N", 0.1667, 0.3333, 0.4186], ["N", 0.3333, 0.6667, 0.4186], ["N", 0.3333, 0.1667, 0.4186], ["N", 0.5, 0.5, 0.4186], ["N", 0.6667, 0.8333, 0.4186], ["N", 0.5, 0.0, 0.4186], ["N", 0.6667, 0.3333, 0.4186], ["N", 0.8333, 0.6667, 0.4186], ["N", 0.8333, 0.1667, 0.4186], ["Ga", 0.0, 0.5, 0.3769], ["Ga", 0.1667, 0.8333, 0.3769], ["Ga", 0.0, 0.0, 0.3769], ["Ga", 0.1667, 0.3333, 0.3769], ["Ga", 0.3333, 0.6667, 0.3769], ["Ga", 0.3333, 0.1667, 0.3769], ["Ga", 0.5, 0.5, 0.3769], ["Ga", 0.6667, 0.8333, 0.3769], ["Ga", 0.5, 0.0, 0.3769], ["Ga", 0.6667, 0.3333, 0.3769], ["Ga", 0.8333, 0.6667, 0.3769], ["Ga", 0.8333, 0.1667, 0.3769], ["N", 0.1667, 0.6667, 0.3632], ["N", 0.3333, 1.0, 0.3632], ["N", 0.1667, 0.1667, 0.3632], ["N", 0.3333, 0.5, 0.3632], ["N", 0.5, 0.8333, 0.3632], ["N", 0.5, 0.3333, 0.3632], ["N", 0.6667, 0.6667, 0.3632], ["N", 0.8333, 1.0, 0.3632], ["N", 0.6667, 0.1667, 0.3632], ["N", 0.8333, 0.5, 0.3632], ["N", 0.0, 0.8333, 0.3632], ["N", 1.0, 0.3333, 0.3632], ["H", 0.3333, 1.0, 0.3415], ["H", 0.1667, 0.1667, 0.3415], ["H", 0.3333, 0.5, 0.3415], ["H", 0.5, 0.8333, 0.3415], ["H", 0.6667, 0.6667, 0.3415], ["H", 0.6667, 0.1667, 0.3415], ["H", 0.8333, 0.5, 0.3415], ["H", 0.0, 0.8333, 0.3415], ["H", 1.0, 0.3333, 0.3415], ["Ga", 0.0014, 0.502, 0.998], ["Ga", 0.1704, 0.8302, 0.9983], ["Ga", 0.003, 0.9981, 0.0073], ["Ga", 0.169, 0.3321, 0.9976], ["Ga", 0.3322, 0.6633, 0.9988], ["Ga", 0.3357, 0.1649, 0.9984], ["Ga", 0.5011, 0.4993, 0.0003], ["Ga", 0.6621, 0.8275, 0.9998], ["Ga", 0.4974, 0.9948, 0.9994], ["Ga", 0.6694, 0.3349, 0.9998], ["Ga", 0.8329, 0.663, 0.9996], ["Ga", 0.8349, 0.1675, 0.0079], ["N", 0.167, 0.6641, 0.0135], ["N", 0.3337, 0.9987, 0.0133], ["N", 0.1689, 0.1662, 0.0133], ["N", 0.3327, 0.4976, 0.0135], ["N", 0.4985, 0.8306, 0.0137], ["N", 0.5009, 0.3312, 0.0133], ["N", 0.6684, 0.666, 0.0142], ["N", 0.8333, 0.9976, 0.0132], ["N", 0.6655, 0.164, 0.0135], ["N", 0.8353, 0.4986, 0.0139], ["N", 0.0021, 0.8305, 0.013], ["N", 0.0028, 0.3344, 0.0128], ["Ga", 0.1673, 0.6665, 0.0549], ["Ga", 0.333, 0.9998, 0.0549], ["Ga", 0.1697, 0.1692, 0.0558], ["Ga", 0.3339, 0.5006, 0.055], ["Ga", 0.4988, 0.8324, 0.0552], ["Ga", 0.5001, 0.3333, 0.0551], ["Ga", 0.6666, 0.6658, 0.0555], ["Ga", 0.8317, 0.9978, 0.0571], ["Ga", 0.664, 0.1664, 0.0562], ["Ga", 0.8339, 0.4997, 0.0552], ["Ga", 0.0006, 0.8303, 0.0559], ["Ga", 0.0034, 0.3368, 0.0557], ["N", 0.0, 0.5, 0.0691], ["N", 0.1667, 0.8333, 0.0691], ["N", 0.0, 0.0, 0.0691], ["N", 0.1667, 0.3333, 0.0691], ["N", 0.3333, 0.6667, 0.0691], ["N", 0.3333, 0.1667, 0.0691], ["N", 0.5, 0.5, 0.0691], ["N", 0.6667, 0.8333, 0.0691], ["N", 0.5, 0.0, 0.0691], ["N", 0.6667, 0.3333, 0.0691], ["N", 0.8333, 0.6667, 0.0691], ["N", 0.8333, 0.1667, 0.0691], ["Ga", 0.0, 0.5, 0.1108], ["Ga", 0.1667, 0.8333, 0.1108], ["Ga", 0.0, 0.0, 0.1108], ["Ga", 0.1667, 0.3333, 0.1108], ["Ga", 0.3333, 0.6667, 0.1108], ["Ga", 0.3333, 0.1667, 0.1108], ["Ga", 0.5, 0.5, 0.1108], ["Ga", 0.6667, 0.8333, 0.1108], ["Ga", 0.5, 0.0, 0.1108], ["Ga", 0.6667, 0.3333, 0.1108], ["Ga", 0.8333, 0.6667, 0.1108], ["Ga", 0.8333, 0.1667, 0.1108], ["N", 0.1667, 0.6667, 0.1245], ["N", 0.3333, 1.0, 0.1245], ["N", 0.1667, 0.1667, 0.1245], ["N", 0.3333, 0.5, 0.1245], ["N", 0.5, 0.8333, 0.1245], ["N", 0.5, 0.3333, 0.1245], ["N", 0.6667, 0.6667, 0.1245], ["N", 0.8333, 1.0, 0.1245], ["N", 0.6667, 0.1667, 0.1245], ["N", 0.8333, 0.5, 0.1245], ["N", 0.0, 0.8333, 0.1245], ["N", 1.0, 0.3333, 0.1245], ["Ga", 0.1667, 0.6667, 0.1662], ["Ga", 0.3333, 1.0, 0.1662], ["Ga", 0.1667, 0.1667, 0.1662], ["Ga", 0.3333, 0.5, 0.1662], ["Ga", 0.5, 0.8333, 0.1662], ["Ga", 0.5, 0.3333, 0.1662], ["Ga", 0.6667, 0.6667, 0.1662], ["Ga", 0.8333, 1.0, 0.1662], ["Ga", 0.6667, 0.1667, 0.1662], ["Ga", 0.8333, 0.5, 0.1662], ["Ga", 0.0, 0.8333, 0.1662], ["Ga", 1.0, 0.3333, 0.1662], ["N", 0.0, 0.5, 0.1799], ["N", 0.1667, 0.8333, 0.1799], ["N", 0.0, 0.0, 0.1799], ["N", 0.1667, 0.3333, 0.1799], ["N", 0.3333, 0.6667, 0.1799], ["N", 0.3333, 0.1667, 0.1799], ["N", 0.5, 0.5, 0.1799], ["N", 0.6667, 0.8333, 0.1799], ["N", 0.5, 0.0, 0.1799], ["N", 0.6667, 0.3333, 0.1799], ["N", 0.8333, 0.6667, 0.1799], ["N", 0.8333, 0.1667, 0.1799], ["Ga", 0.0, 0.5, 0.2216], ["Ga", 0.1667, 0.8333, 0.2216], ["Ga", 0.0, 0.0, 0.2216], ["Ga", 0.1667, 0.3333, 0.2216], ["Ga", 0.3333, 0.6667, 0.2216], ["Ga", 0.3333, 0.1667, 0.2216], ["Ga", 0.5, 0.5, 0.2216], ["Ga", 0.6667, 0.8333, 0.2216], ["Ga", 0.5, 0.0, 0.2216], ["Ga", 0.6667, 0.3333, 0.2216], ["Ga", 0.8333, 0.6667, 0.2216], ["Ga", 0.8333, 0.1667, 0.2216], ["N", 0.1667, 0.6667, 0.2353], ["N", 0.3333, 1.0, 0.2353], ["N", 0.1667, 0.1667, 0.2353], ["N", 0.3333, 0.5, 0.2353], ["N", 0.5, 0.8333, 0.2353], ["N", 0.5, 0.3333, 0.2353], ["N", 0.6667, 0.6667, 0.2353], ["N", 0.8333, 1.0, 0.2353], ["N", 0.6667, 0.1667, 0.2353], ["N", 0.8333, 0.5, 0.2353], ["N", 0.0, 0.8333, 0.2353], ["N", 1.0, 0.3333, 0.2353], ["H", 0.3333, 1.0, 0.257], ["H", 0.1667, 0.1667, 0.257], ["H", 0.3333, 0.5, 0.257], ["H", 0.5, 0.8333, 0.257], ["H", 0.6667, 0.6667, 0.257], ["H", 0.6667, 0.1667, 0.257], ["H", 0.8333, 0.5, 0.257], ["H", 0.0, 0.8333, 0.257], ["H", 1.0, 0.3333, 0.257], ["Sc", 0.6931, 0.1803, 0.669], ["N", 0.5036, 0.1506, 0.6888], ["O", 0.3757, 0.3671, 0.9109], ["O", 0.2876, 0.005, 0.7999], ["Sc", 0.5123, 0.834, 0.6629], ["O", 0.1125, 0.6676, 0.7936], ["O", 0.8393, 0.7069, 0.8508], ["O", 0.7955, 0.2142, 0.8484], ["O", 0.5062, 0.6655, 0.9121], ["O", 0.6734, 0.508, 0.9167], ["Sc", 0.6646, 0.1625, 0.9354], ["Sc", 0.1704, 0.6519, 0.6608], ["N", 0.5107, 0.1663, 0.9136], ["N", 0.1885, 0.968, 0.9014], ["Sc", 0.6242, 0.0514, 0.8228], ["O", 0.3061, 0.7127, 0.8464], ["Nd", 0.6753, 0.6515, 0.7165], ["O", 0.3548, 0.3286, 0.6926], ["Sc", 0.3662, 0.5126, 0.6708], ["O", 0.5091, 0.9961, 0.96], ["O", 0.1964, 0.8255, 0.6373], ["O", 0.8812, 0.9137, 0.6911], ["O", 0.9713, 0.5175, 0.842], ["Nd", 0.2425, 0.3555, 0.7597], ["O", 0.9236, 0.4108, 0.7479], ["Sc", 0.5086, 0.8352, 0.9342], ["N", 0.4966, 0.874, 0.796], ["O", 0.5144, 0.6819, 0.6874], ["O", 0.2922, 0.5207, 0.8008], ["O", 0.6802, 0.3306, 0.9604], ["Sc", 0.4469, 0.1842, 0.7877], ["O", 0.6373, 0.986, 0.6909], ["Sc", 0.6275, 0.2129, 0.8775], ["O", 0.6728, 0.5168, 0.6814], ["Sc", 0.1538, 0.551, 0.8248], ["Sc", 0.4776, 0.7106, 0.8219], ["O", 0.1812, 0.5009, 0.906], ["O", 0.3208, 0.876, 0.7421], ["O", 0.1274, 0.8493, 0.8492], ["Sc", 0.9887, 0.3621, 0.7037], ["O", 0.8453, 0.6748, 0.6372], ["O", 0.4622, 0.4694, 0.6384], ["O", 0.6674, 0.8429, 0.6364], ["Sc", 0.6882, 0.6843, 0.9385], ["O", 0.8197, 0.8178, 0.905], ["O", 0.3452, 0.6587, 0.6393], ["Sc", 0.7743, 0.3815, 0.8261], ["O", 0.9969, 0.6469, 0.9083], ["O", 0.9821, 0.8746, 0.8006], ["O", 0.2088, 0.0053, 0.6956], ["Sc", 0.7178, 0.2567, 0.7554], ["O", 0.1114, 0.3678, 0.8472], ["Nd", 0.1104, 0.1385, 0.6744], ["O", 0.8279, 0.6573, 0.9608], ["O", 0.6663, 0.0037, 0.912], ["Sc", 0.9943, 0.8082, 0.8878], ["O", 0.1256, 0.203, 0.8033], ["Sc", 0.7959, 0.9723, 0.8869], ["Sc", 0.6085, 0.5306, 0.7803], ["Sc", 0.6793, 0.9119, 0.7739], ["O", 0.6473, 0.8359, 0.852], ["O", 0.9587, 0.1776, 0.8952], ["O", 0.7306, 0.5221, 0.7482], ["O", 0.6587, 0.8235, 0.961], ["Sc", 0.3274, 0.4815, 0.9386], ["Sc", 0.3504, 0.6445, 0.884], ["Sc", 0.2937, 0.3635, 0.8289], ["O", 0.483, 0.525, 0.7487], ["O", 0.8115, 0.3561, 0.6907], ["O", 0.9991, 0.5136, 0.638], ["O", 0.0277, 0.2198, 0.7248], ["Sc", 0.3415, 0.0034, 0.6598], ["O", 0.2243, 0.1391, 0.7499], ["Sc", 0.5039, 0.3298, 0.9358], ["Sc", 0.1647, 0.6681, 0.9333], ["Sc", 0.8121, 0.8523, 0.8278], ["O", 0.5074, 0.1801, 0.7467], ["O", 0.2769, 0.2008, 0.8507], ["O", 0.0307, 0.6481, 0.6898], ["Sc", 0.3092, 0.9059, 0.8724], ["O", 0.9876, 0.9987, 0.6358], ["O", 0.7961, 0.0265, 0.8055], ["Sc", 0.1625, 0.8189, 0.7129], ["O", 0.895, 0.1828, 0.6777], ["Nd", 0.1744, 0.1727, 0.8961], ["O", 0.344, 0.1625, 0.9594], ["O", 0.4377, 0.3586, 0.7967], ["Nd", 0.6204, 0.5616, 0.8733], ["N", 0.3225, 0.163, 0.6415], ["O", 0.0027, 0.5157, 0.9592], ["O", 0.4948, 0.0434, 0.8539], ["Sc", 0.9626, 0.1725, 0.8307], ["O", 0.6444, 0.7199, 0.7971], ["N", 0.9652, 0.0143, 0.852], ["Sc", 0.9255, 0.5839, 0.7616], ["O", 0.8308, 0.9127, 0.7476], ["O", 0.6424, 0.3721, 0.8551], ["Sc", 0.0252, 0.9547, 0.7608], ["Sc", 0.3674, 0.18, 0.7176], ["O", 0.6788, 0.3317, 0.6395], ["O", 0.8129, 0.5475, 0.7996], ["Sc", 0.8313, 0.0449, 0.7131], ["Sc", 0.8272, 0.8324, 0.6532], ["O", 0.4226, 0.5434, 0.852], ["Sc", 0.844, 0.5056, 0.9344], ["N", 0.6505, 0.2221, 0.7968], ["N", 0.3415, 0.806, 0.9069], ["O", 0.6888, 0.0649, 0.7436], ["Sc", 0.5052, 0.3314, 0.6618], ["O", 0.1769, 0.3291, 0.9595], ["O", 0.3322, 0.6596, 0.959], ["O", 0.3382, 0.8355, 0.6858], ["O", 0.52, 0.0063, 0.6386], ["O", 0.021, 0.7853, 0.7441], ["Sc", 0.8443, 0.5192, 0.6654], ["Sc", 0.3031, 0.8444, 0.7841], ["Sc", 0.4982, 0.9989, 0.718], ["Sc", 0.9805, 0.6961, 0.824], ["O", 0.1903, 0.8302, 0.9597], ["O", 0.1757, 0.4786, 0.6834], ["Sc", 0.9838, 0.3586, 0.8853], ["Sc", 0.1434, 0.0295, 0.8283], ["O", 0.5047, 0.502, 0.9608], ["Sc", 0.3269, 0.9987, 0.9347], ["O", 0.8091, 0.3268, 0.9074]]}, "structure_after_r2scan": {"lattice_angstrom": [[9.567, 5.524, 0.0], [-9.567, 5.524, 0.0], [0.0, 0.0, 46.88]], "sites_fractional": [["Ga", 0.999, 0.5058, 0.6002], ["Ga", 0.169, 0.834, 0.5995], ["Ga", 0.0021, 0.9998, 0.5981], ["Ga", 0.1697, 0.334, 0.5915], ["Ga", 0.3333, 0.6678, 0.6003], ["Ga", 0.3326, 0.1677, 0.6024], ["Ga", 0.4985, 0.4983, 0.6006], ["Ga", 0.6616, 0.832, 0.5981], ["Ga", 0.4988, 0.0001, 0.5998], ["Ga", 0.6678, 0.3359, 0.6002], ["Ga", 0.8354, 0.6671, 0.5988], ["Ga", 0.8327, 0.164, 0.5917], ["N", 0.1676, 0.6651, 0.585], ["N", 0.3352, 0.0029, 0.5852], ["N", 0.1663, 0.1663, 0.5842], ["N", 0.3345, 0.5028, 0.5847], ["N", 0.497, 0.8334, 0.5849], ["N", 0.5008, 0.3336, 0.5857], ["N", 0.665, 0.6657, 0.5855], ["N", 0.8325, 0.9979, 0.5839], ["N", 0.6675, 0.1682, 0.5853], ["N", 0.8327, 0.4995, 0.5848], ["N", 0.0026, 0.8344, 0.5847], ["N", 0.0003, 0.3353, 0.5858], ["Ga", 0.1674, 0.6673, 0.5438], ["Ga", 0.3333, 0.0005, 0.5441], ["Ga", 0.1676, 0.1646, 0.5426], ["Ga", 0.3363, 0.5032, 0.5428], ["Ga", 0.4991, 0.8335, 0.5436], ["Ga", 0.4997, 0.333, 0.5444], ["Ga", 0.6664, 0.6657, 0.5439], ["Ga", 0.8331, 0.9977, 0.5423], ["Ga", 0.664, 0.1669, 0.543], ["Ga", 0.8327, 0.5, 0.5436], ["Ga", 0.0008, 0.8326, 0.5435], ["Ga", 0.0002, 0.3356, 0.5421], ["N", 0.0, 0.5, 0.5294], ["N", 0.1667, 0.8333, 0.5294], ["N", 0.0, 0.0, 0.5294], ["N", 0.1667, 0.3333, 0.5294], ["N", 0.3333, 0.6667, 0.5294], ["N", 0.3333, 0.1667, 0.5294], ["N", 0.5, 0.5, 0.5294], ["N", 0.6667, 0.8333, 0.5294], ["N", 0.5, 0.0, 0.5294], ["N", 0.6667, 0.3333, 0.5294], ["N", 0.8333, 0.6667, 0.5294], ["N", 0.8333, 0.1667, 0.5294], ["Ga", 0.0, 0.5, 0.4877], ["Ga", 0.1667, 0.8333, 0.4877], ["Ga", 0.0, 0.0, 0.4877], ["Ga", 0.1667, 0.3333, 0.4877], ["Ga", 0.3333, 0.6667, 0.4877], ["Ga", 0.3333, 0.1667, 0.4877], ["Ga", 0.5, 0.5, 0.4877], ["Ga", 0.6667, 0.8333, 0.4877], ["Ga", 0.5, 0.0, 0.4877], ["Ga", 0.6667, 0.3333, 0.4877], ["Ga", 0.8333, 0.6667, 0.4877], ["Ga", 0.8333, 0.1667, 0.4877], ["N", 0.1667, 0.6667, 0.474], ["N", 0.3333, 1.0, 0.474], ["N", 0.1667, 0.1667, 0.474], ["N", 0.3333, 0.5, 0.474], ["N", 0.5, 0.8333, 0.474], ["N", 0.5, 0.3333, 0.474], ["N", 0.6667, 0.6667, 0.474], ["N", 0.8333, 1.0, 0.474], ["N", 0.6667, 0.1667, 0.474], ["N", 0.8333, 0.5, 0.474], ["N", 0.0, 0.8333, 0.474], ["N", 1.0, 0.3333, 0.474], ["Ga", 0.1667, 0.6667, 0.4323], ["Ga", 0.3333, 1.0, 0.4323], ["Ga", 0.1667, 0.1667, 0.4323], ["Ga", 0.3333, 0.5, 0.4323], ["Ga", 0.5, 0.8333, 0.4323], ["Ga", 0.5, 0.3333, 0.4323], ["Ga", 0.6667, 0.6667, 0.4323], ["Ga", 0.8333, 1.0, 0.4323], ["Ga", 0.6667, 0.1667, 0.4323], ["Ga", 0.8333, 0.5, 0.4323], ["Ga", 0.0, 0.8333, 0.4323], ["Ga", 1.0, 0.3333, 0.4323], ["N", 0.0, 0.5, 0.4186], ["N", 0.1667, 0.8333, 0.4186], ["N", 0.0, 0.0, 0.4186], ["N", 0.1667, 0.3333, 0.4186], ["N", 0.3333, 0.6667, 0.4186], ["N", 0.3333, 0.1667, 0.4186], ["N", 0.5, 0.5, 0.4186], ["N", 0.6667, 0.8333, 0.4186], ["N", 0.5, 0.0, 0.4186], ["N", 0.6667, 0.3333, 0.4186], ["N", 0.8333, 0.6667, 0.4186], ["N", 0.8333, 0.1667, 0.4186], ["Ga", 0.0, 0.5, 0.3769], ["Ga", 0.1667, 0.8333, 0.3769], ["Ga", 0.0, 0.0, 0.3769], ["Ga", 0.1667, 0.3333, 0.3769], ["Ga", 0.3333, 0.6667, 0.3769], ["Ga", 0.3333, 0.1667, 0.3769], ["Ga", 0.5, 0.5, 0.3769], ["Ga", 0.6667, 0.8333, 0.3769], ["Ga", 0.5, 0.0, 0.3769], ["Ga", 0.6667, 0.3333, 0.3769], ["Ga", 0.8333, 0.6667, 0.3769], ["Ga", 0.8333, 0.1667, 0.3769], ["N", 0.1667, 0.6667, 0.3632], ["N", 0.3333, 1.0, 0.3632], ["N", 0.1667, 0.1667, 0.3632], ["N", 0.3333, 0.5, 0.3632], ["N", 0.5, 0.8333, 0.3632], ["N", 0.5, 0.3333, 0.3632], ["N", 0.6667, 0.6667, 0.3632], ["N", 0.8333, 1.0, 0.3632], ["N", 0.6667, 0.1667, 0.3632], ["N", 0.8333, 0.5, 0.3632], ["N", 0.0, 0.8333, 0.3632], ["N", 1.0, 0.3333, 0.3632], ["H", 0.3333, 1.0, 0.3415], ["H", 0.1667, 0.1667, 0.3415], ["H", 0.3333, 0.5, 0.3415], ["H", 0.5, 0.8333, 0.3415], ["H", 0.6667, 0.6667, 0.3415], ["H", 0.6667, 0.1667, 0.3415], ["H", 0.8333, 0.5, 0.3415], ["H", 0.0, 0.8333, 0.3415], ["H", 1.0, 0.3333, 0.3415], ["Ga", 0.9998, 0.5044, 0.9976], ["Ga", 0.1706, 0.833, 0.9982], ["Ga", 0.0028, 0.0002, 0.0064], ["Ga", 0.168, 0.3349, 0.9981], ["Ga", 0.3309, 0.6657, 0.9985], ["Ga", 0.3354, 0.1671, 0.9985], ["Ga", 0.4992, 0.5013, 0.9998], ["Ga", 0.6604, 0.829, 0.9997], ["Ga", 0.4968, 0.9976, 0.9991], ["Ga", 0.668, 0.3372, 0.9992], ["Ga", 0.8311, 0.6646, 0.9993], ["Ga", 0.8345, 0.1696, 0.0071], ["N", 0.1659, 0.6661, 0.0135], ["N", 0.3337, 0.0009, 0.0136], ["N", 0.1682, 0.1681, 0.0135], ["N", 0.3324, 0.5006, 0.0137], ["N", 0.4975, 0.8329, 0.0137], ["N", 0.5005, 0.3341, 0.0134], ["N", 0.667, 0.6677, 0.0142], ["N", 0.8329, 0.9994, 0.0133], ["N", 0.6655, 0.1666, 0.0134], ["N", 0.8339, 0.5005, 0.0138], ["N", 0.0013, 0.8324, 0.013], ["N", 0.0014, 0.3368, 0.0131], ["Ga", 0.1671, 0.6666, 0.0546], ["Ga", 0.3331, 1.0, 0.0547], ["Ga", 0.1695, 0.1692, 0.0555], ["Ga", 0.334, 0.5012, 0.0547], ["Ga", 0.4984, 0.8326, 0.0549], ["Ga", 0.5001, 0.3338, 0.0547], ["Ga", 0.6663, 0.6659, 0.0551], ["Ga", 0.8317, 0.998, 0.0566], ["Ga", 0.6639, 0.1667, 0.0557], ["Ga", 0.8337, 0.4999, 0.0548], ["Ga", 0.0005, 0.8307, 0.0554], ["Ga", 0.003, 0.337, 0.0554], ["N", 0.0, 0.5, 0.0691], ["N", 0.1667, 0.8333, 0.0691], ["N", 0.0, 0.0, 0.0691], ["N", 0.1667, 0.3333, 0.0691], ["N", 0.3333, 0.6667, 0.0691], ["N", 0.3333, 0.1667, 0.0691], ["N", 0.5, 0.5, 0.0691], ["N", 0.6667, 0.8333, 0.0691], ["N", 0.5, 0.0, 0.0691], ["N", 0.6667, 0.3333, 0.0691], ["N", 0.8333, 0.6667, 0.0691], ["N", 0.8333, 0.1667, 0.0691], ["Ga", 0.0, 0.5, 0.1108], ["Ga", 0.1667, 0.8333, 0.1108], ["Ga", 0.0, 0.0, 0.1108], ["Ga", 0.1667, 0.3333, 0.1108], ["Ga", 0.3333, 0.6667, 0.1108], ["Ga", 0.3333, 0.1667, 0.1108], ["Ga", 0.5, 0.5, 0.1108], ["Ga", 0.6667, 0.8333, 0.1108], ["Ga", 0.5, 0.0, 0.1108], ["Ga", 0.6667, 0.3333, 0.1108], ["Ga", 0.8333, 0.6667, 0.1108], ["Ga", 0.8333, 0.1667, 0.1108], ["N", 0.1667, 0.6667, 0.1245], ["N", 0.3333, 1.0, 0.1245], ["N", 0.1667, 0.1667, 0.1245], ["N", 0.3333, 0.5, 0.1245], ["N", 0.5, 0.8333, 0.1245], ["N", 0.5, 0.3333, 0.1245], ["N", 0.6667, 0.6667, 0.1245], ["N", 0.8333, 1.0, 0.1245], ["N", 0.6667, 0.1667, 0.1245], ["N", 0.8333, 0.5, 0.1245], ["N", 0.0, 0.8333, 0.1245], ["N", 1.0, 0.3333, 0.1245], ["Ga", 0.1667, 0.6667, 0.1662], ["Ga", 0.3333, 1.0, 0.1662], ["Ga", 0.1667, 0.1667, 0.1662], ["Ga", 0.3333, 0.5, 0.1662], ["Ga", 0.5, 0.8333, 0.1662], ["Ga", 0.5, 0.3333, 0.1662], ["Ga", 0.6667, 0.6667, 0.1662], ["Ga", 0.8333, 1.0, 0.1662], ["Ga", 0.6667, 0.1667, 0.1662], ["Ga", 0.8333, 0.5, 0.1662], ["Ga", 0.0, 0.8333, 0.1662], ["Ga", 1.0, 0.3333, 0.1662], ["N", 0.0, 0.5, 0.1799], ["N", 0.1667, 0.8333, 0.1799], ["N", 0.0, 0.0, 0.1799], ["N", 0.1667, 0.3333, 0.1799], ["N", 0.3333, 0.6667, 0.1799], ["N", 0.3333, 0.1667, 0.1799], ["N", 0.5, 0.5, 0.1799], ["N", 0.6667, 0.8333, 0.1799], ["N", 0.5, 0.0, 0.1799], ["N", 0.6667, 0.3333, 0.1799], ["N", 0.8333, 0.6667, 0.1799], ["N", 0.8333, 0.1667, 0.1799], ["Ga", 0.0, 0.5, 0.2216], ["Ga", 0.1667, 0.8333, 0.2216], ["Ga", 0.0, 0.0, 0.2216], ["Ga", 0.1667, 0.3333, 0.2216], ["Ga", 0.3333, 0.6667, 0.2216], ["Ga", 0.3333, 0.1667, 0.2216], ["Ga", 0.5, 0.5, 0.2216], ["Ga", 0.6667, 0.8333, 0.2216], ["Ga", 0.5, 0.0, 0.2216], ["Ga", 0.6667, 0.3333, 0.2216], ["Ga", 0.8333, 0.6667, 0.2216], ["Ga", 0.8333, 0.1667, 0.2216], ["N", 0.1667, 0.6667, 0.2353], ["N", 0.3333, 1.0, 0.2353], ["N", 0.1667, 0.1667, 0.2353], ["N", 0.3333, 0.5, 0.2353], ["N", 0.5, 0.8333, 0.2353], ["N", 0.5, 0.3333, 0.2353], ["N", 0.6667, 0.6667, 0.2353], ["N", 0.8333, 1.0, 0.2353], ["N", 0.6667, 0.1667, 0.2353], ["N", 0.8333, 0.5, 0.2353], ["N", 0.0, 0.8333, 0.2353], ["N", 1.0, 0.3333, 0.2353], ["H", 0.3333, 1.0, 0.257], ["H", 0.1667, 0.1667, 0.257], ["H", 0.3333, 0.5, 0.257], ["H", 0.5, 0.8333, 0.257], ["H", 0.6667, 0.6667, 0.257], ["H", 0.6667, 0.1667, 0.257], ["H", 0.8333, 0.5, 0.257], ["H", 0.0, 0.8333, 0.257], ["H", 1.0, 0.3333, 0.257], ["Sc", 0.6887, 0.1839, 0.669], ["N", 0.4988, 0.1579, 0.6879], ["O", 0.3594, 0.366, 0.9116], ["O", 0.2876, 0.0179, 0.8006], ["Sc", 0.5086, 0.8378, 0.6641], ["O", 0.1102, 0.6813, 0.7932], ["O", 0.8374, 0.7197, 0.8503], ["O", 0.7926, 0.234, 0.8477], ["O", 0.4994, 0.6697, 0.9122], ["O", 0.6643, 0.5122, 0.9163], ["Sc", 0.6584, 0.1674, 0.9343], ["Sc", 0.1682, 0.6551, 0.6616], ["N", 0.5034, 0.1714, 0.9131], ["N", 0.1793, 0.9763, 0.9017], ["Sc", 0.6201, 0.0737, 0.8215], ["O", 0.303, 0.7251, 0.8468], ["Nd", 0.6736, 0.6596, 0.7175], ["O", 0.3473, 0.3319, 0.6917], ["Sc", 0.3646, 0.5164, 0.6716], ["O", 0.5089, 0.0025, 0.9602], ["O", 0.1938, 0.8276, 0.6373], ["O", 0.8736, 0.9129, 0.6918], ["O", 0.9687, 0.5338, 0.8414], ["Nd", 0.2498, 0.3688, 0.7619], ["O", 0.9242, 0.4216, 0.7478], ["Sc", 0.5043, 0.8413, 0.9343], ["N", 0.4937, 0.8879, 0.7964], ["O", 0.5122, 0.6872, 0.6884], ["O", 0.2894, 0.5334, 0.8012], ["O", 0.6752, 0.3341, 0.9602], ["Sc", 0.4325, 0.1958, 0.7846], ["O", 0.6338, 0.9938, 0.6912], ["Sc", 0.6209, 0.2322, 0.8768], ["O", 0.6714, 0.523, 0.6821], ["Sc", 0.15, 0.5644, 0.8247], ["Sc", 0.4755, 0.723, 0.8222], ["O", 0.1763, 0.5109, 0.9066], ["O", 0.319, 0.8909, 0.7418], ["O", 0.1248, 0.8625, 0.8492], ["Sc", 0.9876, 0.3637, 0.7046], ["O", 0.8438, 0.677, 0.6374], ["O", 0.4621, 0.4753, 0.6386], ["O", 0.6635, 0.8443, 0.6369], ["Sc", 0.6802, 0.6866, 0.9382], ["O", 0.8097, 0.817, 0.9046], ["O", 0.3427, 0.6616, 0.6398], ["Sc", 0.7698, 0.4005, 0.8261], ["O", 0.9911, 0.6533, 0.9087], ["O", 0.9799, 0.8903, 0.8], ["O", 0.2019, 0.013, 0.6958], ["Sc", 0.7151, 0.2734, 0.7549], ["O", 0.1082, 0.3812, 0.8477], ["Nd", 0.1023, 0.1407, 0.6752], ["O", 0.8197, 0.6588, 0.961], ["O", 0.6634, 0.0069, 0.9129], ["Sc", 0.99, 0.8146, 0.8875], ["O", 0.1229, 0.2181, 0.8035], ["Sc", 0.7901, 0.9766, 0.8868], ["Sc", 0.6096, 0.5429, 0.7809], ["Sc", 0.6747, 0.9236, 0.7743], ["O", 0.6458, 0.8373, 0.8535], ["O", 0.9533, 0.1859, 0.8958], ["O", 0.7293, 0.529, 0.7481], ["O", 0.6551, 0.827, 0.9613], ["Sc", 0.3158, 0.4837, 0.938], ["Sc", 0.3452, 0.6512, 0.8839], ["Sc", 0.2923, 0.3776, 0.8296], ["O", 0.4853, 0.5367, 0.7486], ["O", 0.8099, 0.3571, 0.691], ["O", 0.9969, 0.5149, 0.6386], ["O", 0.0276, 0.2173, 0.7249], ["Sc", 0.3367, 0.0079, 0.6599], ["O", 0.2399, 0.1562, 0.7527], ["Sc", 0.4931, 0.334, 0.9349], ["Sc", 0.1579, 0.6726, 0.9329], ["Sc", 0.8092, 0.8645, 0.8275], ["O", 0.5069, 0.189, 0.7448], ["O", 0.2731, 0.212, 0.8504], ["O", 0.0279, 0.6521, 0.6903], ["Sc", 0.3082, 0.9153, 0.8714], ["O", 0.982, 0.002, 0.6364], ["O", 0.79, 0.0393, 0.8062], ["Sc", 0.1598, 0.8271, 0.7129], ["O", 0.8976, 0.1857, 0.6778], ["Nd", 0.1644, 0.1769, 0.8936], ["O", 0.3424, 0.1665, 0.9601], ["O", 0.4305, 0.373, 0.7962], ["Nd", 0.6246, 0.5881, 0.8736], ["N", 0.3171, 0.168, 0.6414], ["O", 0.9961, 0.5194, 0.9592], ["O", 0.4943, 0.0566, 0.8541], ["Sc", 0.9585, 0.1862, 0.8304], ["O", 0.6408, 0.7321, 0.7974], ["N", 0.9622, 0.0275, 0.8521], ["Sc", 0.9258, 0.5959, 0.7614], ["O", 0.8209, 0.9134, 0.7476], ["O", 0.6399, 0.3963, 0.8552], ["Sc", 0.0204, 0.9655, 0.7604], ["Sc", 0.3619, 0.1874, 0.7172], ["O", 0.6764, 0.3358, 0.6397], ["O", 0.8111, 0.5651, 0.7991], ["Sc", 0.826, 0.0481, 0.7136], ["Sc", 0.8225, 0.8328, 0.6539], ["O", 0.4212, 0.5549, 0.8526], ["Sc", 0.8357, 0.509, 0.9337], ["N", 0.6419, 0.242, 0.7961], ["N", 0.3366, 0.8154, 0.9071], ["O", 0.6889, 0.0783, 0.7438], ["Sc", 0.5038, 0.3368, 0.6622], ["O", 0.1686, 0.3338, 0.9603], ["O", 0.3283, 0.6643, 0.9592], ["O", 0.3323, 0.8395, 0.6857], ["O", 0.5165, 0.0094, 0.6388], ["O", 0.02, 0.7982, 0.7442], ["Sc", 0.8423, 0.523, 0.6666], ["Sc", 0.3003, 0.8576, 0.784], ["Sc", 0.4991, 0.0128, 0.7191], ["Sc", 0.9792, 0.7111, 0.8235], ["O", 0.1891, 0.8356, 0.96], ["O", 0.1732, 0.482, 0.6837], ["Sc", 0.9773, 0.3651, 0.8852], ["Sc", 0.1414, 0.0424, 0.8277], ["O", 0.4969, 0.5051, 0.9608], ["Sc", 0.3185, 0.0033, 0.9336], ["O", 0.8007, 0.3333, 0.907]]}, "definitions": "The barrier for holes is the channel's valence edge less the insulator's, and that for electrons is the insulator's conduction edge less the channel's. By our own rule, the glass's valence edge passes over one filled level for every 20 anions, which in oxides usually puts it 0.2 to 0.7 eV under the highest, and with nitrogen can put it further. Its conduction edge passes over up to as many empty levels that are spread over fewer than ten atoms.", "run_times": ["r²SCAN and HSE06 on the channel's crystal in our DFT code (4 atoms): 11 s on 16 vCPUs (Intel Xeon).", "melt, quench and vibrations of the glass with PET-MAD, 6 runs (102 atoms): 1,463 to 1,666 s each on 4 vCPUs (AMD EPYC, Intel Xeon).", "r²SCAN relaxation of the glass in our DFT code, 6 runs (102 atoms): 196 to 900 s each on 16 vCPUs (AMD EPYC, Intel Xeon).", "levels of the glass in our DFT code, once with HSE06 and twice with dielectric-dependent PBE0, 6 runs (102 atoms): 392 to 574 s each on 16 vCPUs (Intel Xeon).", "melt and quench of the insulator on the channel with PET-MAD, 10 runs (293 atoms): 1,364 to 2,075 s each on 16 vCPUs (AMD EPYC).", "r²SCAN relaxation of the stack in our DFT code, 10 runs (383 atoms): 501 to 1,733 s each on 16 vCPUs (Intel Xeon)."]}